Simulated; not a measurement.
{"formula": "Ag3RhCl2F6", "space_group": "C2/m", "property": "band gap", "method": {"name": "HSE06, without phonons or spin–orbit coupling", "program": "dft", "known_error": "In our tests HSE06 and r²SCAN disagreed on which magnets are half-metals, as on Co₂MnSi and Co₂FeSi, and we have no test of one spin's gap against measurement."}, "notes": ["HSE06 exaggerates a metal's splitting of the spins, and can make a half-metal of one that really has no such gap, or no moments.", "The calculation keeps the crystal's symmetry, so it could miss a gap that needs orbitals or charges to order, or atoms to pair.", "Spin–orbit coupling, which is left out, can open a gap in a partly filled 4d or 5d shell.", "An atomic sphere holds only a third to three quarters of a 4d or 5d ion's spin.", "The remaining notes are on the crystal's structure and ground state.", "Without a U, r²SCAN can turn an insulating oxide or halide with moments into a metal.", "r²SCAN can give a metal moments that are too large, or that the real one lacks, and can choose the wrong order."], "caution": "Some of these results are doubtful; see the notes after them.", "structure": {"cell": {"a": 12.636, "b": 6.502, "c": 4.744, "beta": 91.87}, "sites": [["Ag", "2a", 0, 0, 0], ["Ag", "4f", 0.25, 0.25, 0.5], ["Rh", "2d", 0, 0.5, 0.5], ["Cl", "4i", 0.1856, 0, 0.8405], ["F", "4i", 0.3744, 0, 0.268], ["F", "8j", 0.0687, 0.2847, 0.2909]], "relaxed_in": "r²SCAN", "starting_structure": "a calculated one from the Alexandria database"}, "values": {"band_gap_eV": 0.0, "gap_of_one_spin_eV": 3.32, "sizes_of_the_largest_moments_within_atomic_spheres_μB": {"Rh": 0.55, "Ag": 0.25, "Cl": 0.14}}, "ground_state": {"method": "r²SCAN", "program": "dft", "energy_above_hull_meV_per_atom": 0, "band_gap_eV": 0.0, "magnetic_order": "ferromagnetic"}, "notes_on_the_results": {"notes": ["It is a half-metal in HSE06: the majority spin has a gap of 3.32 eV, with the Fermi level about 0.2 eV above the gap's lower edge.", "In r²SCAN it isn't a half-metal.", "HSE06's run for the gap ends with other moments than the ground state's: the net moment per formula unit goes from 1.62 to 2.00 μB.", "The remaining notes are on the crystal's structure and ground state.", "The ground state leaves out spin–orbit coupling, which is strong on Rh, and can change or remove the moments, and with them the order and any gap."]}, "run_times": {"this_property": ["HSE06 single point with band energies, 2 runs (12 atoms, 80 k-points, bands at 11 k-points, spin-polarised): 49 to 52 s each on 16 vCPUs (AMD EPYC).", "PBEsol+U single point, 6 runs (12 atoms, 18 k-points, spin-polarised): 7 to 24 s each on 4 vCPUs (Intel Xeon), summing to 70 s.", "PBEsol+U search for the lowest filling of the orbitals (12 atoms, 18 k-points, spin-polarised, light settings): 2.3 min on 4 vCPUs (Intel Xeon).", "Together these used 41 vCPU-minutes."]}}